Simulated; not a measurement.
{"formula": "Sm2O3", "space_group": "C2/m", "property": "the f ion's valence, multiplet and levels, and the gap that they leave", "method": {"name": "the Hubbard-I limit, starting from the crystal as relaxed in r²SCAN", "program": "Elk 10.2.4; Quantum ESPRESSO 7.5 for the free ion's tabulated level and orbital", "run_in": "PBEsol", "as_run": ["Hubbard-I limit, from all-electron PBEsol without spin in Elk, with Sm's 4f electrons held in its core. The model omits their mixing with the bands, and their crystal field. The count is changed on every Sm at once, so a dilute one's levels may differ."], "by_quantity": ["effective moment of the f ion: the free ion's multiplets, at 300 K", "position of the lowest empty 4f level, valence of the f ion: Hubbard-I limit"], "in_general": "All-electron PBEsol holds the f electrons in the core. Half an electron more or fewer gives the energy to gain or lose one. The free ion's multiplets are added, scaled to the lanthanides' measured spectra and ionisation energies (NIST). Mixing, crystal field and relaxation are left out. The loss energy is within 0.4 eV of EuO's and Ce₂O₃'s measured gaps, the gain energy 1 eV under Eu₂O₃'s (arXiv:1203.6771, cond-mat/0503667). Elk gives the crystal's levels, Quantum ESPRESSO the free ion's level and orbital, and TRIQS its multiplets. Our own scripts integrate the orbital's repulsion, add these up and choose the valence.", "caveats": ["PBEsol puts the filled bands too high.", "The f level, and any gap that it sets, moves by about 0.3 eV with the size of the sphere in which the f electrons are held.", "Our PAW files hold the 4f electrons of Sm in the core, as those of a trivalent ion, so its 4f moments and levels are left out unless a method treats that shell by name."]}, "notes": ["Hubbard-I limit, from all-electron PBEsol without spin in Elk, with Sm's 4f electrons held in its core. The model omits their mixing with the bands, and their crystal field. The count is changed on every Sm at once, so a dilute one's levels may differ."], "values": {"f_ion's_valence_in_the_Hubbard-I_limit": 3, "energy_to_lift_an_f_electron_into_the_empty_bands_in_the_Hubbard-I_limit_in_eV": 6.5, "energy_to_bring_an_electron_from_the_filled_bands_into_the_f_shell_in_the_Hubbard-I_limit_in_eV": 4.4, "gap_in_the_Hubbard-I_limit_where_it_is_zero_or_a_4f_level_sets_it_in_eV": null, "PBEsol_gap_of_the_bands_other_than_f_at_the_valence_in_the_Hubbard-I_limit_in_eV": 3.6, "free_f_ion's_effective_moment_at_300_K_in_μB": 1.6}, "structure": {"cell": {"a": 14.233, "b": 3.614, "c": 8.856, "beta": 99.92}, "sites": [["Sm", "4i", 0.1348, 0, 0.4879], ["Sm", "4i", 0.1904, 0, 0.1377], ["Sm", "4i", 0.4663, 0, 0.188], ["O", "2a", 0, 0, 0], ["O", "4i", 0.027, 0, 0.6558], ["O", "4i", 0.2963, 0, 0.3744], ["O", "4i", 0.3248, 0, 0.0279], ["O", "4i", 0.3712, 0, 0.7155]], "relaxed_in": "r²SCAN", "starting_structure": "a measured one from the Crystallography Open Database"}, "notes_on_the_results": {"notes": ["Sm is trivalent here, with five 4f electrons. For each Sm, it would cost 6.5 eV to lift one into the empty bands and 4.4 eV to bring one in from the filled bands.", "With trivalent Sm, the other bands have a gap of 3.6 eV, which PBEsol usually makes 1 to 2 eV too small. PBEsol puts the filled bands too high. With Eu³⁺ filling the cells of 15 hosts, the cost of gaining an electron came out 0.2 to 2 eV under the peak of its charge-transfer absorption in them (Dorenbos, J. Mater. Chem. C 11, 8129, 2023), and least so beside Ti, V or S. The 4f levels lie outside that gap, though they may lie just inside the true one.", "Before rounding, the two costs add up to 10.9 eV. Of that, 3.6 eV is the bands' gap, and −0.3 eV comes from Hund's rules and spin–orbit coupling. The other 7.6 eV is mostly the screened repulsion U between evenly spread 4f electrons, and partly the Fermi level's shift as the other bands fill or empty.", "The free ion's ground multiplet is ⁶H5/2, with g = 0.30 and a saturated moment of 0.7 μB, and the next lies 135 meV higher. Its effective moment at 300 K is 1.6 μB, against 0.9 from that multiplet alone.", "Leaving the ion in an excited multiplet gives further strong peaks, which cost up to 2.7 eV more in photoemission, and up to 3.5 eV more in inverse photoemission."]}, "run_times": {"this_calculation": ["Elk, PBEsol all-electron ground state with f electrons in the core, 3 runs (15 atoms): 9.2 to 20 min each on 16 vCPUs (AMD EPYC), summing to 41 min."]}}